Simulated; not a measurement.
{"formula": "TiSiO4", "space_group": "F-43m", "property": "lattice thermal conductivity", "of": {"temperature_K": 600}, "method": {"name": "the phonons' Boltzmann equation by relaxation times, with three-phonon and isotope scattering, and wave-like tunnelling between branches, on forces from r²SCAN", "program": "The DFT code and phono3py 4.13, with our own scripts for the force constants", "known_error": "In our tests near 300 K, some in PBEsol, crystals that were too anharmonic for this method or had imaginary modes came out at 0.3 to 4 times the measured value."}, "notes": ["The crystal is taken as perfectly ordered, and any mixing of its elements on one kind of site, as in a solid solution, would usually lower the conductivity, and greatly if their masses differ widely.", "The remaining notes are on the crystal's structure and ground state.", "In a wide-gap oxide of Ti, V, Nb, Ta, Mo or W, the gap in r²SCAN is typically 0 to 15% below the measured edge of absorption, by our tests."], "caution": "Some of these results are doubtful; see the notes after them.", "structure": {"cell": {"a": 7.89}, "sites": [["Ti", "4a", 0, 0, 0], ["Si", "4c", 0.25, 0.25, 0.25], ["O", "16e", 0.1316, 0.1316, 0.1316]], "relaxed_in": "r²SCAN", "starting_structure": "a calculated one from the Alexandria database"}, "values": {"conductivity_W_per_m_K": null}, "ground_state": {"method": "r²SCAN", "program": "dft", "energy_above_hull_meV_per_atom": 85, "magnetic_order": "none"}, "notes_on_the_results": {"notes": ["The conductivity isn't settled, since the fitted force constants give imaginary phonons, among them one of 25i cm⁻¹ at Γ, with 100% of its kinetic energy on O, so the crystal may be unstable at 0 K in this method, though the error from the fit or the k-points can be as large in a soft mode.", "With the imaginary modes simply left out, phono3py gives 3.2 W/(m K) at 600 K, as a mean over directions. That is by relaxation times and tunnelling, and without four-phonon scattering. It may be far off, and counts as no value. In our test in DFT, five real crystals with modes of up to 110i cm⁻¹ came out at 0.3 to 1.9 times their measured conductivities.", "Its harmonic spectrum, by frozen waves, leaves it unsettled whether any mode is imaginary. The lowest came out at 14i cm⁻¹ at Γ."]}, "run_times": {"this_property": ["Drawing of randomly displaced supercells: 1 s on 4 vCPUs (AMD EPYC).", "r²SCAN single point, 96 runs: from 7 s (18 atoms, 9 k-points) to 20 s (30 atoms, 12 k-points) on 4 vCPUs (AMD EPYC), summing to 21 min.", "r²SCAN DFPT permittivity and Born charges with their ground state (6 atoms, 4×4×4 k-mesh, further k-points of its own for the field's response): 7 s on 4 vCPUs (Intel Xeon Platinum 8488C).", "phono3py, harmonic phonons, after a fit of force constants to given forces (6 atoms, 2,197 q-points): 7 s on 16 vCPUs (AMD EPYC).", "phono3py, phonon Boltzmann transport by relaxation times with three-phonon scattering, after a fit of force constants to given forces (6 atoms, 2,197 q-points): 41 s on 16 vCPUs (AMD EPYC).", "Together these used 96 vCPU-minutes."]}}